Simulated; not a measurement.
{"conductor": "OsSi (CsCl type)", "space_group": "Pm-3m (221)", "shape": "a free-standing (110) film", "atoms_in_the_bare_cut's_repeat": "Os2Si2", "nominal_thickness_nm_at_r²SCAN's_lattice": 0.42, "series": ["The (110) films of OsSi (CsCl type)"], "about": "The ballistic conductance counts the channels that are open along the current, with the atoms at rest. It's the most that this perfect periodic structure could pass, with ideal contacts, and isn't a resistivity: a real line conducts far less once it's longer than a mean free path, and roughness can scatter its surface's states most.", "method": "Plane-wave PAW DFT in VASP, in r²SCAN, PBEsol, RPBE and PBEsol+SOC, at 450 eV, with the datasets Si and Os, about 15 Å of vacuum and no dipole correction. The structure is r²SCAN's, and in PBEsol and RPBE it's scaled evenly to that method's own bulk volume, without being relaxed again. PBEsol+SOC adds spin–orbit coupling to PBEsol's converged potential, without further self-consistency. The self-consistent run, which gives the work function, has a Gaussian smearing of 0.06 eV, and k-points that span 60 Å or more. In its fixed potential we took the bands and their slopes at 527 k-points in r²SCAN, on a mesh that is 2 times as fine near the Fermi level. Our own script then continued each level linearly across its cell of that mesh, found the chemical potential at 300 K, and averaged the number of open channels over the electrons' energies. The bulk's values are calculated likewise, along the same direction. The nominal thickness is that of a layer that holds the conductor's atoms at the bulk's mean volume for an atom. The excess energy is at 0 K, over as much of the bulk crystal as its atoms make. 1 fΩ m² is 10⁻¹⁵ Ω m², and one quantum is 77.5 µS.", "structure_found_by": "It's a flat cut through the crystal. It keeps r²SCAN's bulk lattice along its plane, in the shortest repeat. PBEsol relaxed all its atoms, both as cut and from a shaken start with no symmetry. The shaken one ended no lower, to within 4 meV, so r²SCAN then relaxed the other. Longer repeats and other packings weren't searched, so it needn't be the lowest form, and a real film might reconstruct or break up. r²SCAN's relaxation has 0.1 eV of smearing, and k-points that span 40 Å or more. With those it also tried a start with parallel moments and one with mixed signs. No moment of 0.1 μB stayed that lowers the cell by 3 meV, so the final runs start with no spin.", "tests": "Our sums gave free electrons' exact conductance within 1% in one, two and three dimensions, but they can miscount at a node or a small gap, usually upwards, unless the mesh there is very fine. Several metals' bulk conductances are within about 1% of those that a second code, our DFT code, gave by another method, and CoSi's and CuAl2's within 3%. A finer mesh moved most tested bulks' by at most about 1%. In seven films, of Cu, Ru, Mo, NiAl, MoP, CoSi and NbAs, a cutoff of 600 eV, 5 Å more vacuum, denser k-points or a finer mesh for the bands moved r²SCAN's conductance by at most 1.1%, its excess energy by 0.4% and its work function by 0.03 eV (0.7%). ", "lab_check": "The conductance hasn't been checked against measurements. The work functions missed our check, on 24 clean faces of ten elements, in films of 1.5 nm or more, against Derry, Kern and Worth's recommended values (as arXiv:1902.07811 quotes them). On average r²SCAN's were 0.28 eV (5.9%) off, PBEsol's 0.20 eV (4.2%) and RPBE's 0.41 eV (8.7%), mostly too low, where our mark was 5%. Their changes between faces were 38 to 43% off, against a mark of 35%, though about 89% had the right sign.", "results": {"r²SCAN": {"ballistic_conductance_along": {"[001]": {"in_quanta_of_2e2_over_h_per_nm_of_width": 5.76, "per_area_of_the_cross_section_per_fOhm_m2": 1.07, "the_bulk's_per_fOhm_m2": 0.434, "over_the_bulk's": 2.47, "quanta_with_the_chemical_potential_shifted_by_eV": {"-0.2": 6.06, "-0.1": 5.83, "+0.1": 6.15, "+0.2": 6.21}, "conductivity_over_the_bulk's_if_all_states_had_one_lifetime": 1.0}, "[1-10]": {"in_quanta_of_2e2_over_h_per_nm_of_width": 6.56, "per_area_of_the_cross_section_per_fOhm_m2": 1.22, "the_bulk's_per_fOhm_m2": 0.457, "over_the_bulk's": 2.68, "quanta_with_the_chemical_potential_shifted_by_eV": {"-0.2": 6.12, "-0.1": 6.02, "+0.1": 7.11, "+0.2": 6.81}, "conductivity_over_the_bulk's_if_all_states_had_one_lifetime": 1.27}}, "density_of_states_at_the_chemical_potential_per_eV_and_atom_of_the_conductor": 0.903, "the_bulk's_density_of_states": 0.127, "work_function_eV": 5.12, "excess_energy_eV_per_atom": 0.821, "excess_energy_per_nominal_surface_J_m2": 2.15}, "PBEsol": {"lengths_scaled_by": 0.9995, "ballistic_conductance_along": {"[001]": {"in_quanta_of_2e2_over_h_per_nm_of_width": 5.49, "per_area_of_the_cross_section_per_fOhm_m2": 1.02, "the_bulk's_per_fOhm_m2": 0.445, "over_the_bulk's": 2.3, "quanta_with_the_chemical_potential_shifted_by_eV": {"-0.2": 6.07, "-0.1": 5.48, "+0.1": 6.0, "+0.2": 6.24}, "conductivity_over_the_bulk's_if_all_states_had_one_lifetime": 0.895}, "[1-10]": {"in_quanta_of_2e2_over_h_per_nm_of_width": 6.89, "per_area_of_the_cross_section_per_fOhm_m2": 1.29, "the_bulk's_per_fOhm_m2": 0.47, "over_the_bulk's": 2.73, "quanta_with_the_chemical_potential_shifted_by_eV": {"-0.2": 6.37, "-0.1": 6.3, "+0.1": 7.51, "+0.2": 7.17}, "conductivity_over_the_bulk's_if_all_states_had_one_lifetime": 1.25}}, "density_of_states_at_the_chemical_potential_per_eV_and_atom_of_the_conductor": 0.933, "the_bulk's_density_of_states": 0.135, "work_function_eV": 5.22, "excess_energy_eV_per_atom": 0.887, "excess_energy_per_nominal_surface_J_m2": 2.33}, "RPBE": {"lengths_scaled_by": 1.0104, "ballistic_conductance_along": {"[001]": {"in_quanta_of_2e2_over_h_per_nm_of_width": 5.7, "per_area_of_the_cross_section_per_fOhm_m2": 1.05, "the_bulk's_per_fOhm_m2": 0.456, "over_the_bulk's": 2.3, "quanta_with_the_chemical_potential_shifted_by_eV": {"-0.2": 6.1, "-0.1": 5.81, "+0.1": 6.05, "+0.2": 6.06}, "conductivity_over_the_bulk's_if_all_states_had_one_lifetime": 0.879}, "[1-10]": {"in_quanta_of_2e2_over_h_per_nm_of_width": 6.89, "per_area_of_the_cross_section_per_fOhm_m2": 1.27, "the_bulk's_per_fOhm_m2": 0.481, "over_the_bulk's": 2.64, "quanta_with_the_chemical_potential_shifted_by_eV": {"-0.2": 6.32, "-0.1": 6.33, "+0.1": 7.39, "+0.2": 6.95}, "conductivity_over_the_bulk's_if_all_states_had_one_lifetime": 1.19}}, "density_of_states_at_the_chemical_potential_per_eV_and_atom_of_the_conductor": 1.02, "the_bulk's_density_of_states": 0.145, "work_function_eV": 4.97, "excess_energy_eV_per_atom": 0.715, "excess_energy_per_nominal_surface_J_m2": 1.84}, "PBEsol+SOC": {"lengths_scaled_by": 0.9995, "ballistic_conductance_along": {"[001]": {"in_quanta_of_2e2_over_h_per_nm_of_width": 4.32, "per_area_of_the_cross_section_per_fOhm_m2": 0.805, "the_bulk's_per_fOhm_m2": 0.355, "over_the_bulk's": 2.27, "quanta_with_the_chemical_potential_shifted_by_eV": {"-0.2": 4.7, "-0.1": 3.66, "+0.1": 5.43, "+0.2": 5.39}, "conductivity_over_the_bulk's_if_all_states_had_one_lifetime": 0.908}, "[1-10]": {"in_quanta_of_2e2_over_h_per_nm_of_width": 4.62, "per_area_of_the_cross_section_per_fOhm_m2": 0.862, "the_bulk's_per_fOhm_m2": 0.342, "over_the_bulk's": 2.52, "quanta_with_the_chemical_potential_shifted_by_eV": {"-0.2": 4.92, "-0.1": 4.24, "+0.1": 5.42, "+0.2": 5.8}, "conductivity_over_the_bulk's_if_all_states_had_one_lifetime": 1.28}}, "density_of_states_at_the_chemical_potential_per_eV_and_atom_of_the_conductor": 0.865, "the_bulk's_density_of_states": 0.122}}, "agreement_on_the_conductance_per_area": {"[001]": {"range_across_methods_as_percent_of_their_mean": 27, "it_is": "above the bulk's in every method"}, "[1-10]": {"range_across_methods_as_percent_of_their_mean": 37, "it_is": "above the bulk's in every method"}}, "inside_the_film": {"about": "In r²SCAN. The shares of the conductance along [001] weigh each state by its projections on the atoms' spheres, which favour d orbitals.", "layers": 2, "spacings_of_the_top_layers_in_the_bulk_and_here_A": [[2.079, 2.031]], "percent_of_the_conductance_by_layer_from_the_top": [["OsSi", 50.0], ["OsSi", 50.0]]}, "structure_in_r²SCAN": {"repeat_A": [[2.9396, 0.0, 0.0], [0.0, 4.1573, 0.0]], "currents'_directions": {"[001]": [1.0, 0.0, 0.0], "[1-10]": [0.0, 1.0, 0.0]}, "atoms_A": [["Os", 2.94, 0.0, 7.558], ["Si", 1.47, 2.079, 7.511], ["Os", 2.94, 2.079, 9.542], ["Si", 1.47, 0.0, 9.589]]}, "run_times": ["r²SCAN relaxation of a bulk crystal, in VASP, 2 runs (2 atoms): 11 to 23 s each on 16 vCPUs (AMD EPYC, Intel Xeon).", "r²SCAN bands of a bulk crystal, in VASP (2 atoms): 184 s on 16 vCPUs (Intel Xeon).", "PBEsol relaxation of a bulk crystal, in VASP, 2 runs (2 atoms): 5 to 8 s each on 16 vCPUs (AMD EPYC).", "PBEsol bands of a bulk crystal, in VASP (2 atoms): 75 s on 16 vCPUs (AMD EPYC).", "RPBE relaxation of a bulk crystal, in VASP, 2 runs (2 atoms): 6 to 12 s each on 16 vCPUs (AMD EPYC).", "RPBE bands of a bulk crystal, in VASP (2 atoms): 102 s on 16 vCPUs (AMD EPYC).", "PBEsol bands with spin–orbit coupling of a bulk crystal, in VASP (2 atoms): 356 s on 16 vCPUs (AMD EPYC).", "PBEsol relaxation of a film, in VASP, 2 runs (4 atoms): 36 to 107 s each on 16 vCPUs (AMD EPYC, Intel Xeon).", "r²SCAN relaxation of a film, in VASP (4 atoms): 84 s on 16 vCPUs (AMD EPYC).", "r²SCAN single point of a film, in VASP, 2 runs (4 atoms): 292 to 403 s each on 16 vCPUs (AMD EPYC, Intel Xeon).", "r²SCAN bands of a film, in VASP (4 atoms): 425 s on 16 vCPUs (AMD EPYC).", "r²SCAN single point of a bulk crystal, in VASP (2 atoms): 52 s on 16 vCPUs (AMD EPYC).", "PBEsol bands of a film, in VASP (4 atoms): 195 s on 16 vCPUs (AMD EPYC).", "PBEsol single point of a bulk crystal, in VASP (2 atoms): 32 s on 16 vCPUs (Intel Xeon).", "RPBE bands of a film, in VASP (4 atoms): 355 s on 16 vCPUs (AMD EPYC).", "RPBE single point of a bulk crystal, in VASP (2 atoms): 55 s on 16 vCPUs (Intel Xeon).", "PBEsol bands with spin–orbit coupling of a film, in VASP (4 atoms): 879 s on 16 vCPUs (AMD EPYC)."]}